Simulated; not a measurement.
{"formula": "Na3AlF6", "space_group": "P2_1/c", "property": "a structure, formation energy and energy above competing phases from up to four learned potentials", "method": {"name": "a look by learned potentials, starting from the crystal as relaxed in r²SCAN", "program": "UPET 0.3.1; MACE 0.3.16; ASE 3.30", "run_in": "the learned potential PET-MAD", "as_run": ["Learned potentials relaxed the crystal again, with its symmetry kept, so the structure and all values here come from their relaxations and not from DFT's. They give no moments and no gap. This is PET-MAD's structure."], "in_general": "Up to four learned potentials, and not DFT, relax the crystal, its elements and its likeliest competing phases: PET-MAD 1.6 and PET-OMATPES, which learned r²SCAN, and PET-OMat and MACE-MPA-0, which learned PBE. The first that suits it gives the values. None has dispersion or tells magnetic orders apart. For nine in ten dense, nonmagnetic crystals, volume was within 1% of r²SCAN's, and energy above competing phases within 25 meV per atom. ASE relaxes each structure, and our own scripts compare their energies. A gas is taken as a solid, with a fixed correction to r²SCAN's gas in the potentials that learned that functional."}, "notes": ["potential | learned from | space group | volume (Å³ per atom) | formation energy (eV per atom) | height above the lowest mixture (meV per atom) | height above the formula's lowest other listed structure (meV per atom)", "Fixed settings of the potentials' relaxations of a crystal and its competing phases, unless a run says otherwise: BFGS moves the atoms and the cell together, in steps of up to 0.15 Å, until the forces are under 0.003 eV/Å or ten energies in a row lie within 0.04 meV per atom. It stops after 300 steps, or fewer in a cell of over 20 atoms, and has then settled only if its energy moved by under 2 meV per atom in the last fifth of those steps."], "values": {"volume_in_a_learned_potential_at_its_own_relaxed_structure_in_Å³_per_atom": 11.53, "formation_energy_in_a_learned_potential_at_its_own_relaxed_structures_in_eV_per_atom": -3.419, "energy_above_competing_phases_in_a_learned_potential_at_its_own_relaxed_structures_in_meV_per_atom": -37}, "structure": {"cell": {"a": 5.354, "b": 5.585, "c": 9.361, "beta": 124.57}, "sites": [["Na", "2a", 0, 0, 0], ["Na", "4e", 0.2289, 0.0582, 0.7467], ["Al", "2d", 0.5, 0, 0.5], ["F", "4e", 0.1767, 0.1749, 0.4512], ["F", "4e", 0.2687, 0.7307, 0.4333], ["F", "4e", 0.3897, 0.0478, 0.2799]], "relaxed_in": "r²SCAN", "starting_structure": "a measured one from the Crystallography Open Database"}, "notes_on_the_results": {"notes": ["Learned potentials relaxed the crystal again, with its symmetry kept, so the structure and all values here come from their relaxations and not from DFT's. They give no moments and no gap. This is PET-MAD's structure.", "Relaxed Na₃AlF₆: space group P2_1/c, 20 atoms in the primitive cell, 11.53 Å³ per atom, 3.02 g/cm³", "{\"group\": \"P2_1/c\", \"cell\": {\"a\": 5.359, \"b\": 5.582, \"c\": 9.366, \"beta\": 124.57}, \"sites\": [[\"Na\", \"2a\", 0, 0, 0], [\"Na\", \"4e\", 0.2282, 0.0574, 0.7463], [\"Al\", \"2d\", 0.5, 0, 0.5], [\"F\", \"4e\", 0.1778, 0.1764, 0.4514], [\"F\", \"4e\", 0.2669, 0.7313, 0.4326], [\"F\", \"4e\", 0.3901, 0.0482, 0.2798]]}", "Neighbours: Na1 has 6 F (2 at 2.21, 2 at 2.26 and 2 at 2.27 Å) [NaF₆ octahedron, angles 85 to 95°]. Na2 has 8 F at 2.27 to 2.84 Å [1 more F at 3.24 Å]. Al has 6 F (4 at 1.81 and 2 at 1.82 Å) [AlF₆ octahedron]. F1 has 1 Al at 1.81 Å and 4 Na at 2.21 to 2.70 Å. F2 has 1 Al at 1.82 Å and 4 Na (3 at 2.27 to 2.49 and 1 at 2.84 Å). F3 has 1 Al at 1.81 Å and 3 Na (1 at 2.26, 1 at 2.27 and 1 at 2.32 Å). The shortest Na–Na distance is 3.12 Å and Na–Al 3.15 Å.", "PET-MAD | r²SCAN | P2_1/c | 11.53 | −3.419 | −37 | −11", "PET-OMATPES | r²SCAN | P2_1/c | 11.39 | −3.422 | −33 | −13", "PET-OMat | PBE | P2_1/c | 12.25 | −3.128 | −33 | −8", "MACE-MPA-0 | PBE | P2_1/c | 12.28 | −3.124 | −33 | −9", "Each potential's energies are on its own scale. It relaxed the elements too, and the listed phases that were likeliest to compete: 4 compounds of other formulas and one other structure of this formula. In PET-MAD the energy above these competing phases is −37 meV per atom, which is the height above the mixture.", "In each potential, the lowest mixture is 73% Na₅Al₃F₁₄ (from the Materials Project, space group P4/mnc) and 27% NaF (from the Materials Project, space group Fm-3m), by atoms. In each potential, the formula's lowest other listed structure is Na₃AlF₆ (from the Materials Project, space group R-3).", "Relaxing the crystal took 10 steps in PET-MAD, 13 steps in PET-OMATPES (from PET-MAD's result), 20 steps in PET-OMat and 20 steps in MACE-MPA-0."]}, "run_times": {"this_calculation": ["The learned potentials MACE-MPA-0, PET-MAD, PET-OMat and PET-OMATPES, relaxation in each, 11 runs: from 16 s (1 atom) to 58 s (44 atoms) on 4 vCPUs, summing to 6.0 min."]}}